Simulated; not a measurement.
{"formula": "Hg2Sb2O7", "space_group": "Fd-3m", "property": "refractive index and optical absorption", "method": {"name": "r²SCAN by independent particles, moved to HSE06's gap, without excitons, local fields, phonons or spin–orbit coupling", "program": "dft", "known_error": "In our tests on 54 crystals with direct gaps over 1.2 eV, it missed the refractive index measured below the gap by 3% on average, while Abbe numbers were about a quarter too high, and absorption near the edge was often only half the measured."}, "notes": ["The onsets share the error of HSE06's gap. In our tests on 31 oxides and halides of Zn, Cd, Ga, In, Ge, Sn or Sb, HSE06's gap was nearly always narrower than the measured one, by 0.55 eV on average.", "The remaining notes are on the crystal's structure and ground state.", "With spin–orbit coupling a gap in r²SCAN is usually too narrow, so it needn't be nearer the real one than the gap without."], "caution": "Some of these results are doubtful; see the notes after them.", "values": {"refractive_index_at_long_wavelengths": 2.13, "electronic_permittivity": 4.53, "refractive_index_at_589_nm": 2.23, "abbe_number": null, "onset_of_direct_absorption_at_1_per_μm_eV": 2.69, "onset_above_band_gap_eV": 1.21, "onset_of_direct_absorption_at_10_per_μm_eV": 3.54, "direct_absorption_at_589_nm_per_μm": 0.36, "efficiency_of_an_ideal_solar_cell_0.5_μm_thick_by_direct_absorption_percent": 8.9}, "structure": {"origin_choice": 2, "cell": {"a": 10.397}, "sites": [["Hg", "16c", 0, 0, 0], ["Sb", "16d", 0.5, 0.5, 0.5], ["O", "8a", 0.125, 0.125, 0.125], ["O", "48f", 0.4301, 0.125, 0.125]], "relaxed_in": "r²SCAN", "starting_structure": "a calculated one from the Materials Project"}, "ground_state": {"method": "r²SCAN", "program": "dft", "energy_above_hull_meV_per_atom": 0, "magnetic_order": "none"}, "notes_on_the_results": {"notes": ["Every transition is moved up by 0.95 eV, which makes the least direct gap 1.74 eV, as in HSE06. The band gap in HSE06 is 1.48 eV, and without phonons nothing is absorbed between the two.", "The transition across r²SCAN's least direct gap, at Γ, is forbidden or nearly so: its Kane energy 2|p|²/m is under 0.01 eV. The first transition at that point whose mean Kane energy is 1 eV or more lies 1.28 eV higher.", "Direct absorption that is under 1 per μm, but can still matter in a thick piece, begins at the least direct gap of 1.74 eV.", "Up to 9 eV, the mean ε₂, smoothed, has peaks of 3.2 at 5.5 eV, 2.7 at 6.7 eV, 3.7 at 7.5 eV and 3.5 at 8.5 eV.", "Light of 589 nm lies above the direct gap, so the index there is the real part of a complex one, which we haven't tested and which can change fast with the wavelength. The index rises by 0.0707 from 656 to 486 nm, for an Abbe number of 17.3, which doesn't count, since the crystal absorbs at or near those wavelengths.", "Sunlight (AM1.5G) offers 29.7 mA/cm² above the band gap of 1.48 eV, of which a film 500 nm thick on a mirror, with no reflection at its front, absorbs 8.4 by direct transitions. With only the radiative loss of a perfect absorber with that gap, a film's efficiency would be 8.9%. That is as uncertain as the absorption near the edge.", "The shift exceeds the gap that it corrects, so the strength of the absorption near the edge is uncertain. If p, d or f levels of Hg and Sb form a band edge, spin–orbit coupling mixes them, which can brighten a weak or forbidden transition, though not one that parity forbids.", "Spin–orbit coupling, which is left out, narrows the least direct gap by 0.22 eV, and may move the onsets by as much. The absorption at 589 nm could then be much stronger.", "The remaining notes are on the crystal's structure and ground state.", "At its size, the gap in r²SCAN is typically 20 to 40% too narrow, by our tests, and can be under half the real one."]}, "run_times": {"this_property": ["HSE06 single point (22 atoms, 4×4×4 k-mesh): 28 s on 16 vCPUs (AMD EPYC).", "r²SCAN single point with independent-particle optics, 2 runs (22 atoms, 5×5×5 k-mesh): 14 s (1 k-point for the optics, 28 empty bands) and 4.3 min (63 empty bands) on 4 vCPUs (AMD EPYC).", "Together these used 26 vCPU-minutes."]}}